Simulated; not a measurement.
{"formula": "Sr3YNi2O8", "space_group": "Amm2", "property": "a calculation that gave no result", "of": {"calculation": "magnetocrystalline anisotropy", "settings": {"functional": "r2SCAN", "self-consistent": false}}, "method": {"name": "magnetocrystalline anisotropy, for the crystal as relaxed in r²SCAN+U (U = 2.4 eV on Ni)", "program": "dft"}, "notes": ["The remaining notes are on the crystal's structure and ground state.", "r²SCAN+U can choose the wrong magnetic order, or give one to a crystal that really has none."], "caution": "The crystal's structure or ground state is in some doubt; see the notes after the results.", "structure": {"cell": {"a": 5.362, "b": 5.36, "c": 12.085}, "sites": [["Sr", "2a", 0, 0, 0], ["Sr", "2a", 0, 0, 0.2842], ["Sr", "2b", 0.5, 0, 0.4955], ["Y", "2b", 0.5, 0, 0.7731], ["Ni", "2a", 0, 0, 0.6404], ["Ni", "2b", 0.5, 0, 0.1372], ["O", "2a", 0, 0, 0.4842], ["O", "2a", 0, 0, 0.7999], ["O", "2b", 0.5, 0, 0.2958], ["O", "2b", 0.5, 0, 0.9656], ["O", "8f", 0.2596, 0.2401, 0.6472]], "relaxed_in": "r²SCAN+U (U = 2.4 eV on Ni)", "starting_structure": "a guess, made by putting other elements into another crystal's structure, and relaxing or resizing it with learned potentials"}, "ground_state": {"method": "r²SCAN+U", "program": "dft", "energy_above_hull_meV_per_atom": 31, "magnetic_order": "ferromagnetic", "kind_of_order_is_decided_in_this_method": false}, "notes_on_the_results": {"notes": ["The anisotropy is not settled, since the spins' response to spin–orbit coupling could not be solved.", "The remaining notes are on the crystal's structure and ground state.", "The magnetic order is undecided, since the lowest states are too close to rank with confidence.", "The crystal comes out as a metal with its U, which suits insulators: a U favours moments, and an order of charges or orbitals that would open a gap can be missed."]}, "run_times": {"this_calculation": ["r²SCAN single point with force-theorem magnetic anisotropy, stopped by an error (14 atoms, 300 k-points, spin-polarised): 58 s on 16 vCPUs (AMD EPYC)."]}}